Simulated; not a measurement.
{"formula": "Sr2RhRuO6", "space_group": "R-3", "property": "refractive index and optical absorption", "method": {"name": "r²SCAN by independent particles, moved to HSE06's gap, without excitons, local fields, phonons or spin–orbit coupling", "program": "dft", "known_error": "We have no test on magnets, and in our tests on 54 other crystals with direct gaps over 1.2 eV, it missed the refractive index measured below the gap by 3% on average."}, "notes": ["The onsets share the error of HSE06's gap. In our one test on a magnet of a 4d or 5d metal HSE06's gap was about 2 eV wider than the measured one, and in 44 magnetic insulators of 3d metals it missed by 0.7 eV on average.", "Coordinates of k are in the reciprocal axes of the conventional cell.", "The remaining notes are on the crystal's structure and ground state.", "r²SCAN can choose the wrong magnetic order, or give one to a crystal that really has none."], "caution": "Some of these results are doubtful; see the notes after them.", "structure": {"cell": {"a": 5.618, "c": 13.327}, "sites": [["Sr", "6c", 0, 0, 0.2494], ["Rh", "3a", 0, 0, 0], ["Ru", "3b", 0, 0, 0.5], ["O", "18f", 0.0074, 0.4427, 0.2492]], "relaxed_in": "r²SCAN", "starting_structure": "a calculated one from the Alexandria database"}, "values": {"refractive_index_at_long_wavelengths": 3.26, "electronic_permittivity": 10.7, "refractive_index_at_589_nm": 4.58, "refractive_index_at_589_nm_by_polarisation": {"across c": 4.53, "along c": 4.73}, "birefringence_at_long_wavelengths": 0.061, "birefringence_at_589_nm": 0.204, "abbe_number": null, "onset_of_direct_absorption_at_1_per_μm_eV": 1.44, "onset_above_band_gap_eV": 0.11, "onset_of_direct_absorption_at_10_per_μm_eV": 1.6, "direct_absorption_at_589_nm_per_μm": 47, "efficiency_of_an_ideal_solar_cell_0.5_μm_thick_by_direct_absorption_percent": 29.5}, "ground_state": {"method": "r²SCAN", "program": "dft", "energy_above_hull_meV_per_atom": 0, "magnetic_order": "ferromagnetic"}, "notes_on_the_results": {"notes": ["Every transition is moved up by 0.97 eV, which makes the least direct gap 1.44 eV, as in HSE06. The band gap in HSE06 is 1.33 eV, and without phonons nothing is absorbed between the two.", "The transition across r²SCAN's least direct gap, at a point near k = (0.07, 0.29, 0.66), is weak: its Kane energy 2|p|²/m is 0.32 eV, as a mean over polarisations (0.39 across c and 0.19 along c). The first transition at that point whose mean Kane energy is 1 eV or more lies 2.76 eV higher.", "Up to 8 eV, the mean ε₂, smoothed, has peaks of 18 at 2.2 eV, 8.0 at 3.8 eV and 5.4 at 6.2 eV.", "Light of 589 nm lies above the direct gap, so the index there is the real part of a complex one, which we haven't tested and which can change fast with the wavelength. The mean index doesn't rise from 656 nm to 486, where it is 4.41 and 2.65, so it has no Abbe number.", "Sunlight (AM1.5G) offers 35.2 mA/cm² above the band gap of 1.33 eV, of which a film 500 nm thick on a mirror, with no reflection at its front, absorbs 31.0 by direct transitions. With only the radiative loss of a perfect absorber with that gap, a film's efficiency would be 29.5%. That is as uncertain as the absorption near the edge.", "The shift exceeds the gap that it corrects, so the strength of the absorption near the edge is uncertain. Where that absorption is strong, the index is uncertain too, even at long wavelengths. In a magnet one shift for all transitions is crude, and those within an ion's own shell, which colour many such crystals, are missing.", "HSE06 can hold up moments and open a false gap in a compound of a 4d or 5d metal that is really a metal, as many ruthenates and molybdates are.", "The remaining notes are on the crystal's structure and ground state.", "Without a U, the gap in r²SCAN of a compound with moments on an open d shell can be several times too narrow.", "The ground state leaves out spin–orbit coupling, which is strong on Ru, and can change or remove the moments, and with them the order and any gap."]}, "run_times": {"this_property": ["HSE06 single point with band energies (10 atoms, 4×4×4 k-mesh, bands at 3 k-points, spin-polarised): 41 s on 16 vCPUs (AMD EPYC).", "r²SCAN single point with independent-particle optics, 2 runs (10 atoms, 8×8×8 k-mesh, spin-polarised): 19 s (1 k-point for the optics, 33 empty bands) and 97 s (48 empty bands) on 16 vCPUs (AMD EPYC).", "Together these used 42 vCPU-minutes."]}}